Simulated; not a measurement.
{"formula": "Ca2PtN2", "space_group": "I4/mmm", "property": "electronic permittivity and Born charges", "method": {"name": "HSE06 perturbation theory, with the ions held, on the structure from r²SCAN, in its magnetic order and averaged over that order's domains", "program": "dft", "known_error": "In our tests of HSE06 on 15 magnetic insulators, beside four in which it gave no value or didn't finish, the electronic permittivity was typically 6% from the measured one, and no crystal's mean error was much over 10%, except in two compounds of Eu, whose values were 20 and 51% too high, but no tested crystal had a moment on a 4d or 5d metal."}, "notes": ["The indices and the reflectance, at normal incidence, hold well below the gap and above the vibrations, and the polarisability is by Clausius and Mossotti's relation. A single permittivity is a mean over directions, and the single index and the reflectance follow from the mean electronic permittivity. The principal indices are listed lowest first, and the birefringence is their spread.", "Tensors have x along a and y in the plane of a and b, and a Born tensor is that of the atom at its site's listed position, with a row for each direction of the field.", "The structure's stability wasn't tested in HSE06.", "The remaining notes are on the crystal's structure and ground state.", "The magnetic orders were compared without spin–orbit coupling, which is strong on Pt, and can change which is lowest.", "r²SCAN can choose the wrong magnetic order, or give one to a crystal that really has none."], "caution": "Some of these results are doubtful; see the notes after them.", "structure": {"cell": {"a": 3.59, "c": 12.476}, "sites": [["Ca", "4e", 0, 0, 0.3474], ["Pt", "2a", 0, 0, 0], ["N", "4e", 0, 0, 0.1533]], "relaxed_in": "r²SCAN", "starting_structure": "a calculated one, made by putting other elements into a structure from the Materials Project or the Crystallography Open Database and relaxing it with the learned potential PET-OMat"}, "values": {"electronic_permittivity": 8.64, "refractive_index": 2.94, "principal_refractive_indices": [2.67, 2.67, 3.417], "birefringence": 0.747, "reflectance_below_the_gap": 0.242, "electronic_polarisability_Å3_per_formula_unit": 13.8, "electronic_permittivity_tensor": [[7.13, 0, 0], [0, 7.13, 0], [0, 0, 11.7]], "born_charges_e": [{"site": "Ca", "mean": 2.72, "tensor": [[2.57, 0, 0], [0, 2.57, 0], [0, 0, 3.02]]}, {"site": "Pt", "mean": -0.11, "tensor": [[-1.8, 0, 0], [0, -1.8, 0], [0, 0, 3.26]]}, {"site": "N", "mean": -2.67, "tensor": [[-1.68, 0, 0], [0, -1.68, 0], [0, 0, -4.65]]}]}, "ground_state": {"method": "r²SCAN", "program": "dft", "energy_above_hull_meV_per_atom": 0, "magnetic_order": "antiferromagnetic"}, "notes_on_the_results": {"notes": ["Where the gap without exact exchange is narrow or closed, as it is here, HSE06's electronic permittivity can be far off.", "Spin–orbit coupling closes the gap in r²SCAN, so these values, which leave it out, may be far off.", "The remaining notes are on the crystal's structure and ground state.", "Calculated moments can open a gap as narrow as this crystal's in one that is really a metal, as r²SCAN's do in TaSe₂, though a real gap may also be wider."]}, "run_times": {"this_property": ["HSE06 single point (10 atoms, 75 k-points, spin-polarised): 22 s on 16 vCPUs (AMD EPYC).", "HSE06 DFPT permittivity and Born charges with their ground state (10 atoms, 75 k-points, further k-points of its own for the field's response, spin-polarised): 6.7 min on 32 vCPUs (AMD EPYC).", "Together these used 3.7 vCPU-hours."]}}